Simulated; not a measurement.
{"formula": "Ti3Cr3Si5", "space_group": "C2/m", "property": "magnetic ground state among collinear orders", "method": {"name": "r²SCAN", "program": "dft", "known_error": "On metals of V to Ni other than oxides and halides in our tests, it told rightly whether a magnet has a net moment or is an antiferromagnet in 82 of 96, made strong magnets' net moments 14% too large on average, and gave moments to 13 of 22 that have no magnetic order. Its competing phases and elements may have used any of our builds. Put on one zero, their energies agreed within 0.13 meV per atom in nine of ten, but about one magnetic run in fifty ended in another state."}, "notes": ["The moments are spins alone, and a site's is that within a sphere whose radius is about 0.4 of its atom's shortest bond.", "A label such as Ti2 counts that element's sites, in the structure's order.", "r²SCAN puts the magnetic metals Cr, Fe and Co too low in energy beside many of their compounds, so one that has been made can seem unstable, most of all where that element is among its competing phases.", "Plain r²SCAN's moments in the antiferromagnetic metals that we tested were about right where the measured ones are large, but 1 to 2 μB too high where those are about 2 μB or less. Plain r²SCAN also gives moments, small or large, to many metals that have no magnetic order."], "caution": "Some of these results are doubtful; see the notes after them.", "structure": {"cell": {"a": 17.57, "b": 4.836, "c": 7.559, "beta": 115.09}, "sites": [["Ti", "4i", 0.0661, 0, 0.8117], ["Ti", "4i", 0.1413, 0, 0.249], ["Ti", "4i", 0.3577, 0, 0.9741], ["Cr", "4i", 0.4382, 0, 0.6836], ["Cr", "8j", 0.1908, 0.2472, 0.6898], ["Si", "4g", 0, 0.2564, 0], ["Si", "4i", 0.0662, 0, 0.477], ["Si", "4i", 0.2177, 0, 0.0127], ["Si", "4i", 0.2884, 0, 0.5828], ["Si", "4i", 0.4355, 0, 0.3564]], "relaxed_in": "r²SCAN", "starting_structure": "a calculated one from the Alexandria database"}, "values": {"magnetic_order": "antiferromagnetic", "kind_of_order_is_decided_in_this_method": false, "net_moment_μB_per_formula_unit": 0.0, "site_moments_μB": {"Ti2": [0.05, -0.05], "Cr1": [0.91, -0.91], "Cr2": [1.33, -1.33]}, "list_of_orders": [{"order": "spins opposed in all of the Cr2–Cr2 pairs at 2.36 Å, all at 2.46 Å, none of the Cr1–Cr1 pairs at 4.19 Å and all of the Cr2–Cr2 pairs at 4.20 Å", "energy_meV_per_magnetic_atom": -11.4}, {"order": "the ground state's order (spins opposed in all of the Cr2–Cr2 pairs at 2.36 Å, all at 2.46 Å, all of the Cr1–Cr1 pairs at 4.19 Å and all of the Cr2–Cr2 pairs at 4.20 Å)", "energy_meV_per_magnetic_atom": -9.8}, {"order": "spins opposed in all of the Cr2–Cr2 pairs at 2.36 Å, none at 2.46 Å, all of the Cr1–Cr1 pairs at 4.19 Å and half of the Cr2–Cr2 pairs at 4.20 Å (0.4 to 1.4 μB on Cr)", "energy_meV_per_magnetic_atom": -8.2}, {"order": "parallel spins (0.2 to 1.2 μB on Cr)", "energy_meV_per_magnetic_atom": 0}]}, "ground_state": {"method": "r²SCAN", "program": "dft", "energy_above_hull_meV_per_atom": 19}, "notes_on_the_results": {"notes": ["By their coarse meshes of k-points, the list's energies can be several meV off.", "The magnetic order is undecided, since the lowest states are too close to rank with confidence. One of them has a net moment of 0.6 μB per formula unit, and the values are for another. Spins are opposed in all of the Cr2–Cr2 pairs at 2.39 Å and in all at 2.44 Å. The spins form alternating (1 1 −1) layers, 2.0 Å apart.", "This is the lowest state found from 36 collinear starts. The list's distances and energies, per Cr, are from rougher runs with fewer k-points, on the structure relaxed from parallel spins. With the two compared states relaxed and with the full k-points, this state lies 14.9 meV per Cr below parallel spins. The list leaves out further states, from −6.8 up.", "In its magnetic order, a distortion shifts atoms by up to 0.01 Å, which is averaged out in the structure that is given."]}}